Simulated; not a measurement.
{"formula": "Pb2ZrTiO6", "space_group": "R3m", "property": "a dopant's or impurity's charge states, levels and formation energy", "of": {"defect": "Pd on Ti's site"}, "series": ["Guests on Ti's site in Pb2ZrTiO6 (R3m)", "Pd on Ti's site in different crystals"], "results": {"r²SCAN": {"method": {"name": "r²SCAN supercell at one k-point, searched from several starting structures in PBEsol, corrected for its size, and set against HSE06's band edges, with the energies of the states that are stable or nearly so from a larger supercell of 130 atoms", "program": "VASP 6.6.1 for the supercells and the alignment of the band edges, and our DFT code for the host's permittivities, gap in HSE06 and competing phases, with our own scripts for the search, the relaxations and the size correction", "known_error": "As it's run here, against 33 measured levels of 4d and 5d metals on a site (21 in Si or Ge), this method was 0.18 eV off on average, or 14% of the gap (35% at worst), and mostly too high, where guessing mid-gap is 26% off. Any that it didn't find in the gap (5) count as at its edge. That passed our mark. The tests of the method as it's run here weren't blind: the calculation, and our rules for which values count, were refined after results on those cases had been seen, though nothing was fitted to them. Formation energies were checked only for 8 interstitial 3d metals in Si, and were 0.43 eV (16%) from measured ones on average, and mostly too low.", "formation_energies": "They are VASP's, all raised by 0.10 eV, which is our DFT code's difference from it on single points at a charge of 0, each with its own elements. That is because VASP's PAW files here are lighter. At a charge of −4 the shifted energy still lies about 0.18 eV above our DFT code's."}, "values": {"host_band_gap_in_HSE06_eV": 3.88, "stable_charges": [0, -1, -2, -4], "transition_levels": [{"charges": "0/-1", "above_valence_band_eV": 2.02, "below_conduction_band_eV": 1.86}, {"charges": "-1/-2", "above_valence_band_eV": 2.12, "below_conduction_band_eV": 1.76}, {"charges": "-2/-4", "above_valence_band_eV": 2.5, "below_conduction_band_eV": 1.37}], "formation_energy_with_fermi_level_at_valence_band_top_eV": {"+2": 1.32, "+1": 1.19, "0": 1.11, "-1": 3.13, "-2": 5.25, "-3": 7.99, "-4": 10.26}, "formation_energy_with_fermi_level_in_mid_gap_eV": 1.11, "growth_for_these_energies": {"favours_the_defect": "most", "chemical_potentials_from_elements_at_0_K_eV": {"Pd": -0.15, "Ti": -8.05}, "in_equilibrium_with": ["the phases into which the crystal would decompose, in its place", "O₂ gas at 1000 K and 1 bar", "solid PbPd₆O₈ (structure by analogy)", "solid PbO from the Materials Project", "solid PbTiO₃ from the Materials Project"]}, "unpaired_electrons": {"0": 0, "-1": 1, "-2": 2, "-4": 0}, "capture_of_a_carrier": {"charge_before": -1, "captures": "hole", "zero_phonon_line_eV": 2.02, "relaxation_energy_eV": 1.05, "mean_phonon_energy_meV": 61, "huang_rhys_factor": null, "classical_barrier_to_nonradiative_capture_eV": 0.22, "emission_peak_if_radiative_eV": 0.97, "emission_width_at_300_K_eV": 0.66}}, "bader_charges": {"method": "Bader's partition of r²SCAN's density in our DFT code, on VASP's structures and spins, in units of e. They are usually much smaller than formal charges.", "by_the_cell's_charge": {"0": {"guest": 1.56, "atom_that_it_replaces": 2.35, "nearest_neighbours": [{"element": "O", "count": 6, "mean_charge": -1.17, "in_the_perfect_crystal": -1.3}]}, "−1": {"guest": 1.33, "atom_that_it_replaces": 2.35, "nearest_neighbours": [{"element": "O", "count": 6, "mean_charge": -1.22, "in_the_perfect_crystal": -1.3}]}, "−2": {"guest": 1.08, "atom_that_it_replaces": 2.35, "nearest_neighbours": [{"element": "O", "count": 6, "mean_charge": -1.27, "in_the_perfect_crystal": -1.3}]}, "−4": {"guest": 0.2, "atom_that_it_replaces": 2.35, "nearest_neighbours": [{"element": "O", "count": 2, "mean_charge": -1.24, "in_the_perfect_crystal": -1.28}]}}}, "second_code": {"method": "Our DFT code repeated the stable states in r²SCAN as single points on VASP's structures and spins, with its own PAW files and its own energies of the elements. It then searched each for a lower electronic state, with the spin free and the atoms held. The structures, the band edges, any change in a larger supercell and any hydrogen-like estimate are taken from the first calculation, so those aren't checked.", "levels_above_valence_band": {"(0/−1)": {"VASP_eV": 2.02, "dft_eV": 1.99, "difference_as_percent_of_the_gap": -0.7}, "(−1/−2)": {"VASP_eV": 2.12, "dft_eV": 2.06, "difference_as_percent_of_the_gap": -1.5}, "(−2/−4)": {"VASP_eV": 2.5, "dft_eV": 2.46, "difference_as_percent_of_the_gap": -1.2}}, "formation_energy_from_the_elements_in_mid_gap": {"VASP_eV": 8.9, "dft_eV": 9.0, "difference_as_percent": 1.1}, "search_by_charge": {"0": "It found no state more than 0.05 eV lower.", "−1": "It found no state more than 0.05 eV lower.", "−2": "It found no state more than 0.05 eV lower.", "−4": "It found no state more than 0.05 eV lower."}}, "g0w0": {"method": "Our DFT code ran G₀W₀ from r²SCAN, without spin–orbit coupling, on the host's own cell, with a k-mesh of 4×4×4, and on the defect's closed shells, with the supercell's 60 sites and one k-point. A closed shell's quasiparticle gives the level with the atoms held, and our own code corrects that for the cell's size, taking its charge as a point. VASP's energy of the relaxation that follows is added where an electron leaves, and subtracted where one arrives. A level that takes several electrons at once is the mean of its steps. These levels weren't converged in the cell's size or checked against measurements, and a d or f level can depend strongly on the functional from which G₀W₀ starts.", "host's_gap_eV": 4.11, "levels": {"(0/−1)": {"r²SCAN's_level_as_percent_of_HSE06's_gap": 52, "G₀W₀'s_level_above_its_valence_band_eV": 2.16, "as_percent_of_its_gap": 53, "steps": [{"from_charge": 0, "to_charge": -1, "G₀W₀'s_level_with_the_atoms_held_eV": 3.17, "r²SCAN's_relaxation_energy_eV": 0.98, "change_in_a_larger_supercell_eV": -0.03}]}}}}, "HSE06": {"method": {"name": "HSE06 supercell at one k-point, with the atoms relaxed from where r²SCAN left them after a search in PBEsol, and also from where the other hybrid did, and corrected for its size, with r²SCAN's changes of energy in a larger supercell of 130 atoms", "program": "Our DFT code, after the semilocal runs in VASP 6.6.1, with our own scripts for the search, the relaxations and the size correction", "known_error": "As it's run here, against 33 measured levels of 4d and 5d metals on a site (21 in Si or Ge), this method was 0.12 eV off on average, or 10% of the gap (32% at worst), and mostly too high, where guessing mid-gap is 26% off. Any that it didn't find in the gap (6) count as at its edge. That passed our mark. The tests of the method as it's run here weren't blind: the calculation, and our rules for which values count, were refined after results on those cases had been seen, though nothing was fitted to them."}, "values": {"host_band_gap_eV": 3.92, "stable_charges": [0, -1, -2, -4], "further_charges_may_be_stable": true, "transition_levels": [{"charges": "0/-1", "above_valence_band_eV": 1.76, "below_conduction_band_eV": 2.15}, {"charges": "-1/-2", "above_valence_band_eV": 1.88, "below_conduction_band_eV": 2.04}, {"charges": "-2/-4", "above_valence_band_eV": 2.44, "below_conduction_band_eV": 1.48}], "capture_of_a_carrier": {"charge_before": -1, "captures": "electron", "zero_phonon_line_eV": 2.04, "relaxation_energy_eV": 1.31, "mean_phonon_energy_meV": 75, "huang_rhys_factor": null, "classical_barrier_to_nonradiative_capture_eV": 0.1, "emission_peak_if_radiative_eV": null, "emission_width_at_300_K_eV": null}}}, "DD-RSH-CAM": {"method": {"name": "DD-RSH-CAM supercell at one k-point, with the atoms relaxed from where r²SCAN left them after a search in PBEsol, and also from where the other hybrid did, and corrected for its size, with r²SCAN's changes of energy in a larger supercell of 130 atoms", "program": "Our DFT code, after the semilocal runs in VASP 6.6.1, with our own scripts for the search, the relaxations and the size correction", "known_error": "As it's run here, against 31 measured levels of 4d and 5d metals on a site (21 in Si or Ge), this method was 0.17 eV off on average, or 13% of the gap (32% at worst), and mostly too high, where guessing mid-gap is 25% off. Any that it didn't find in the gap (6) count as at its edge. That passed our mark. It gave no value for 2 more. The tests of the method as it's run here weren't blind: the calculation, and our rules for which values count, were refined after results on those cases had been seen, though nothing was fitted to them."}, "values": {"host_band_gap_eV": 4.42, "stable_charges": [0, -2, -3, -4], "further_charges_may_be_stable": true, "transition_levels": [{"charges": "0/-2", "above_valence_band_eV": 1.67, "below_conduction_band_eV": 2.75}, {"charges": "-2/-3", "above_valence_band_eV": 2.84, "below_conduction_band_eV": 1.57}, {"charges": "-3/-4", "above_valence_band_eV": 2.9, "below_conduction_band_eV": 1.52}]}}}, "agreement": "The functionals r²SCAN, HSE06 and DD-RSH-CAM agree that this defect can turn negative (an acceptor level), but not on its charges: in r²SCAN and HSE06 it is stable at a charge of 0, −1, −2 and −4; in DD-RSH-CAM at 0, −2, −3 and −4. A level counts here however deep it is, and needn't dope the crystal. Further charges may be stable in HSE06 and DD-RSH-CAM. Of the levels that can be compared, (0/−1) differs most: r²SCAN and HSE06 put it 52% and 45% of the way up their gaps, and differ by 7% of the gap. These results aren't independent: the hybrids start from r²SCAN's structures and spins, or from each other's, and try no other charge, and r²SCAN takes HSE06's band edges.", "formation_energy_from_the_elements_in_mid_gap": {"about": "The guest comes from its element at 0 K, and any atom that it replaces returns to its own, so no compound limits their chemical potentials. The Fermi level is in the middle of HSE06's gap, and each method has its own lowest charge there. The elements have r²SCAN's structures and magnetic orders in each method, but for weak moments and moves worth under 0.05 eV, and any change that r²SCAN found in a larger supercell is added in each. Unless it's noted otherwise, the r²SCAN and rev-vdW-DF2 values are VASP's, shifted by our DFT code's difference from it on single points in r²SCAN. The HSE06 value comes from the same code and supercells as its levels, with no dispersion forces. The rev-vdW-DF2 value comes from single points in VASP on r²SCAN's structures and spins, at each charge within 0.5 eV of the lowest in r²SCAN. HSE06's and rev-vdW-DF2's formation energies haven't been checked against measurements. The charge in mid-gap is 0 in r²SCAN, −2 in HSE06, 0 in rev-vdW-DF2. HSE06's value rests on elemental Pd and Ti, and a hybrid is poorly suited to a metal with partly filled d bands.", "r²SCAN": {"program": "VASP, shifted towards our DFT code", "charge": 0, "energy_eV": 9.0}, "HSE06": {"program": "our DFT code", "charge": -2, "energy_eV": 8.93, "by_charge_with_fermi_level_at_valence_band_top_eV": {"0": 9.21, "−1": 10.98, "−2": 12.85, "−4": 17.73}}, "rev-vdW-DF2": {"program": "VASP, shifted towards our DFT code", "charge": 0, "energy_eV": 8.53}, "agreement": {"on_the_sign": "they agree", "spread_eV": 0.47, "spread_as_percent_of_the_mean_size": 5}}, "explaining_quantities": {"about": "These are for the first supercell, and the charges that came out stable, except those whose energy is only an estimate. Each functional relaxes from the last one's structure, and stops once it's predicted to gain under 8 meV more (16 in r²SCAN, after its first step), so distances may be a few hundredths of an Å off its own minimum, or still the last one's. One k-point can split bonds that should be equal, by as much as 6% for a soft centre in a narrow gap, and so a splitting of that size doesn't show a real distortion. A guest's move off its site may be false too. Orbitals are Kohn–Sham ones at the supercell's one k-point, which misses the band edges, and count from that functional's own valence-band top with no correction for the cell's charge, so they aren't transition levels. The nearest atoms needn't all be bonded.", "host_band_edges_on_r²SCAN's_structure_with_the_mean_potentials_aligned": {"r²SCAN": {"valence_band_top_eV": 0.0, "conduction_band_bottom_eV": 2.99}, "HSE06": {"valence_band_top_eV": -0.43, "conduction_band_bottom_eV": 3.45}}, "host_static_permittivity_in_r²SCAN_principal_values": [30.0, 177.4, 177.4], "r²SCAN": {"moments_and_shares": "within VASP's atomic spheres", "nearest_atoms_of_the_replaced_atom_Å": {"O": [1.9, 1.9, 1.9, 2.07, 2.07, 2.07]}, "by_charge": {"0": {"nearest_atoms_Å": {"O": [2.0, 2.0, 2.0, 2.0, 2.01, 2.01]}, "guest_off_its_site_Å": 0.13, "largest_move_of_a_host_atom_Å": 0.2, "the_cell's_moment_μB": 0, "highest_filled_orbital": {"eV": -0.12, "percent_on_the_guest": 11}, "lowest_empty_orbital": {"eV": 2.05, "percent_on_the_guest": 51}}, "-1": {"nearest_atoms_Å": {"O": [2.03, 2.03, 2.03, 2.04, 2.19, 2.2]}, "guest_off_its_site_Å": 0.11, "largest_move_of_a_host_atom_Å": 0.38, "the_cell's_moment_μB": 1, "moment_on_the_guest_μB": 0.63, "highest_filled_orbital": {"eV": 1.1, "percent_on_the_guest": 51}, "lowest_empty_orbital": {"eV": 2.13, "percent_on_the_guest": 53}}, "-2": {"nearest_atoms_Å": {"O": [2.17, 2.17, 2.17, 2.19, 2.2, 2.19]}, "guest_off_its_site_Å": 0.07, "largest_move_of_a_host_atom_Å": 0.39, "the_cell's_moment_μB": 2, "moment_on_the_guest_μB": 1.36, "highest_filled_orbital": {"eV": 1.14, "percent_on_the_guest": 53}, "lowest_empty_orbital": {"eV": 2.92, "percent_on_the_guest": 50}}, "-4": {"nearest_atoms_Å": {"O": [2.02, 2.03, 2.47, 2.7], "Pb": [2.69, 2.82]}, "guest_off_its_site_Å": 1.16, "largest_move_of_a_host_atom_Å": 0.72, "the_cell's_moment_μB": 0, "highest_filled_orbital": {"eV": 1.47, "percent_on_the_guest": 52}, "lowest_empty_orbital": {"eV": 3.16, "percent_on_the_guest": 1}}}}, "HSE06": {"moments_and_shares": "Hirshfeld's and Voronoi's, in our DFT code", "nearest_atoms_of_the_replaced_atom_Å": {"O": [1.88, 1.88, 1.89, 2.09, 2.09, 2.09]}, "by_charge": {"+2": {"is_settled": false, "nearest_atoms_Å": {"O": [1.96, 1.98, 1.98, 2.01, 2.02, 2.02]}, "guest_off_its_site_Å": 0.18, "largest_move_of_a_host_atom_Å": 0.64, "the_cell's_moment_μB": 0, "highest_filled_orbital": {"eV": -0.19, "percent_on_the_guest": 2}, "lowest_empty_orbital": {"eV": 1.71, "percent_on_the_guest": 3}}, "0": {"nearest_atoms_Å": {"O": [1.98, 1.98, 1.99, 2.0, 2.0, 2.0]}, "guest_off_its_site_Å": 0.17, "largest_move_of_a_host_atom_Å": 0.17, "the_cell's_moment_μB": 0, "highest_filled_orbital": {"eV": -0.23, "percent_on_the_guest": 3}, "lowest_empty_orbital": {"eV": 3.01, "percent_on_the_guest": 45}}, "-1": {"nearest_atoms_Å": {"O": [2.01, 2.01, 2.03, 2.03, 2.19, 2.19]}, "guest_off_its_site_Å": 0.14, "largest_move_of_a_host_atom_Å": 0.29, "the_cell's_moment_μB": 1, "moment_on_the_guest_μB": 0.64, "highest_filled_orbital": {"eV": 0.59, "percent_on_the_guest": 41}, "lowest_empty_orbital": {"eV": 3.15, "percent_on_the_guest": 48}}, "-2": {"nearest_atoms_Å": {"O": [2.16, 2.16, 2.16, 2.18, 2.19, 2.19]}, "guest_off_its_site_Å": 0.08, "largest_move_of_a_host_atom_Å": 0.34, "the_cell's_moment_μB": 2, "moment_on_the_guest_μB": 1.4, "highest_filled_orbital": {"eV": 0.64, "percent_on_the_guest": 44}, "lowest_empty_orbital": {"eV": 3.96, "percent_on_the_guest": 37}}, "-4": {"nearest_atoms_Å": {"O": [2.01, 2.01, 2.51, 2.76], "Pb": [2.67, 2.83]}, "guest_off_its_site_Å": 1.16, "largest_move_of_a_host_atom_Å": 0.69, "the_cell's_moment_μB": 0, "highest_filled_orbital": {"eV": 1.52, "percent_on_the_guest": 44}, "lowest_empty_orbital": {"eV": 4.1, "percent_on_the_guest": 1}}}}, "DD-RSH-CAM": {"moments_and_shares": "Hirshfeld's and Voronoi's, in our DFT code", "nearest_atoms_of_the_replaced_atom_Å": {"O": [1.88, 1.88, 1.88, 2.09, 2.09, 2.1]}, "by_charge": {"+2": {"is_settled": false, "nearest_atoms_Å": {"O": [1.95, 1.97, 1.98, 2.01, 2.02, 2.02]}, "guest_off_its_site_Å": 0.19, "largest_move_of_a_host_atom_Å": 0.64, "the_cell's_moment_μB": 0, "highest_filled_orbital": {"eV": -0.21, "percent_on_the_guest": 1}, "lowest_empty_orbital": {"eV": 2.26, "percent_on_the_guest": 3}}, "0": {"nearest_atoms_Å": {"O": [1.98, 1.98, 1.99, 1.99, 1.99, 1.99]}, "guest_off_its_site_Å": 0.17, "largest_move_of_a_host_atom_Å": 0.17, "the_cell's_moment_μB": 0, "highest_filled_orbital": {"eV": -0.24, "percent_on_the_guest": 1}, "lowest_empty_orbital": {"eV": 3.58, "percent_on_the_guest": 45}}, "-2": {"nearest_atoms_Å": {"O": [2.15, 2.15, 2.16, 2.18, 2.2, 2.2]}, "guest_off_its_site_Å": 0.07, "largest_move_of_a_host_atom_Å": 0.29, "the_cell's_moment_μB": 2, "moment_on_the_guest_μB": 1.47, "highest_filled_orbital": {"eV": -0.05, "percent_on_the_guest": 32}, "lowest_empty_orbital": {"eV": 4.72, "percent_on_the_guest": 22}}, "-3": {"nearest_atoms_Å": {"O": [2.02, 2.02, 2.45, 2.48, 3.12], "Pb": [2.94]}, "guest_off_its_site_Å": 1.01, "largest_move_of_a_host_atom_Å": 0.64, "the_cell's_moment_μB": 1, "moment_on_the_guest_μB": 0.73, "highest_filled_orbital": {"eV": 0.79, "percent_on_the_guest": 44}, "lowest_empty_orbital": {"eV": 3.96, "percent_on_the_guest": 43}}, "-4": {"nearest_atoms_Å": {"O": [2.0, 2.01, 2.54, 2.8], "Pb": [2.66, 2.87]}, "guest_off_its_site_Å": 1.17, "largest_move_of_a_host_atom_Å": 0.66, "the_cell's_moment_μB": 0, "highest_filled_orbital": {"eV": 1.61, "percent_on_the_guest": 46}, "lowest_empty_orbital": {"eV": 4.75, "percent_on_the_guest": 2}}}}}, "structure": {"host": {"relaxed_in": "r²SCAN", "relaxed_by": "our DFT code", "cell": {"a": 5.734, "c": 14.243}, "sites": [["Pb", "3a", 0, 0, 0], ["Pb", "3a", 0, 0, 0.4975], ["Zr", "3a", 0, 0, 0.7297], ["Ti", "3a", 0, 0, 0.2297], ["O", "9b", 0.1667, 0.8333, 0.2936], ["O", "9b", 0.1768, 0.8232, 0.7988]], "starting_structure": "a calculated one from the Materials Project"}, "defect_in_r²SCAN": {"supercell_vectors_Å": [[5.734, -6.621, -4.748], [-2.867, 8.276, -4.748], [5.734, 6.621, 4.748]], "the_16_nearest_atoms_from_the_guest_by_charge_Å": {"0": [["O", -1.43, 0.69, -1.22], ["O", 1.31, 0.9, -1.22], ["O", -0.12, 1.67, 1.09], ["O", -1.38, -0.96, 1.1], ["O", 1.53, -0.71, 1.09], ["O", 0.14, -1.56, -1.25], ["Pb", 0.03, -0.01, -3.27], ["Pb", 2.85, -1.63, -0.82], ["Pb", -0.02, 3.3, -0.81], ["Pb", -2.88, -1.68, -0.83], ["Pb", 2.76, 1.59, 1.53], ["Pb", 0.06, -3.25, 1.55], ["Pb", -2.83, 1.66, 1.57], ["Pb", 0.12, 0.01, 3.88], ["Zr", -2.87, 1.67, -2.27], ["Zr", 2.9, 1.67, -2.28]], "-1": [["O", -1.26, 0.96, -1.27], ["O", 1.36, -1.04, 1.1], ["O", -0.17, -1.62, -1.22], ["O", 0.2, 1.72, 1.07], ["O", -1.76, -0.68, 1.12], ["O", 1.58, 0.56, -1.42], ["Pb", 0.15, 0.03, -3.24], ["Pb", 2.78, -1.65, -0.87], ["Pb", -2.87, -1.58, -0.8], ["Pb", 0.1, 3.3, -0.84], ["Pb", 0.02, -3.21, 1.52], ["Pb", -2.81, 1.58, 1.53], ["Pb", 2.78, 1.66, 1.53], ["Pb", 0.06, 0.02, 3.85], ["Zr", -2.84, 1.69, -2.28], ["Zr", -0.01, -3.33, -2.28]], "-2": [["O", 1.76, -0.67, 1.07], ["O", -1.44, -1.22, 1.07], ["O", -0.3, 1.87, 1.07], ["O", 1.25, 1.1, -1.42], ["O", -1.6, 0.55, -1.4], ["O", 0.28, -1.65, -1.42], ["Pb", -0.01, -0.01, -3.21], ["Pb", -2.75, -1.59, -0.88], ["Pb", 0.01, 3.23, -0.87], ["Pb", 2.81, -1.62, -0.88], ["Pb", 2.81, 1.53, 1.47], ["Pb", -0.04, -3.2, 1.48], ["Pb", -2.76, 1.68, 1.49], ["Pb", -0.02, 0.01, 3.82], ["Zr", 2.91, 1.68, -2.36], ["Zr", -2.92, 1.71, -2.34]], "-4": [["O", 0.97, -1.77, -0.18], ["O", -1.03, 1.74, -0.03], ["O", -2.01, -1.44, -0.02], ["Pb", 2.26, 1.39, 0.41], ["O", 0.91, 0.6, -2.47], ["Pb", -0.65, -0.31, 2.72], ["O", -1.95, 0.55, -2.52], ["O", -0.48, -1.84, -2.63], ["Zr", 2.3, -1.92, 1.37], ["Pb", 1.97, -1.69, -2.2], ["O", 1.02, 2.17, 2.41], ["Pb", -0.63, 2.7, -2.02], ["O", 2.57, -0.11, 2.31], ["Zr", -0.51, 3.14, 1.44], ["Pb", -0.67, -3.42, 0.31], ["O", 0.77, -2.6, 2.5]]}}}, "notes": {"on all the methods": ["Charges from +2 to −4 were calculated, in a supercell of 60 atoms whose images lie 10.0 Å apart. There, at one mean-value k-point, away from Γ, VASP relaxed 98 defect structures with PBEsol, and then, with r²SCAN, the best at each charge that the defect held. A relaxation stops, often at its first step in the second functional, once it is predicted to gain under 4 meV more in the first or 8 meV in the second (16 after its first step), and that gain is counted. One that runs out of steps may have up to 50 meV left. The size correction (after Kumagai and Oba) uses a static permittivity of 30 to 177 by axis. Of the structures in PBEsol, 52 began from random distortions, at charges of +2, +1, 0, −1, −2, −3 and −4, and two of these came to no usable end. Where PBEsol left other forms near the best there, the lowest few were relaxed in r²SCAN too. Last, six in PBEsol began from the best structure of a nearby charge. That stage found no clearly lower state that is counted. Since the first supercell's size can decide between close structures, five more of them, at charges of +1, 0, −1 and −4, were relaxed in r²SCAN in a larger one too. No clearly lower state came of that.", "Only the nearest neighbours are listed, so longer bonds may be left out.", "Every value leaves out spin–orbit coupling, which in r²SCAN narrows the host's gap by 0.03 eV (1%).", "The host was relaxed with its symmetry kept. On a coarser k-mesh that both codes took, VASP's gap with the supercell's PAW files differs from our DFT code's in HSE06 by −0.056 eV (−1.4%), and in DD-RSH-CAM by +0.013 eV (+0.3%). The conduction-band bottom is set by our DFT code's gap, so depths below it from VASP's cells would change by as much against VASP's own.", "DD-RSH-CAM's share of exact exchange comes from the electronic permittivity in r²SCAN, and wasn't made self-consistent. Fitted to the screening in the random-phase approximation on r²SCAN's bands, its inverse range is 1.40 Å⁻¹.", "The search can still miss a lower structure. In 91 settled defects of a random sample, twelve further random starting structures at each charge that they held lowered the least energy at some Fermi level by over 0.1 eV in 11, in r²SCAN's first supercell. The median of those falls was 0.4 eV (17% of the gap), and the largest 1.9 eV. Counting unstable charges too, 27 of 424 states fell by over 0.1 eV. This record's values include no such further random structures.", "To scale any error here, 0.1 eV is 2.6% of this crystal's gap in HSE06. The tests and other runs of ours that the methods' notes cite mostly used earlier builds of the programs."], "on r²SCAN": ["Aligned by the mean electrostatic potential, HSE06's valence-band top lies 0.43 eV below r²SCAN's, and its conduction-band bottom 0.46 eV above r²SCAN's, whose gap is 2.99 eV with the supercell's settings. Unless it is said below, a deep level stays put while those edges move, so its depth changes by that edge's shift.", "With r²SCAN, VASP also relaxed the states that are stable or nearly so in a larger supercell, of 130 atoms whose images lie 12.8 Å apart, and corrected them likewise. That changed their energies by +0.06 eV at +2, −0.01 eV at +1, −0.03 eV at 0, −0.05 eV at −1, −0.05 eV at −2, −0.11 eV at −3 and −0.16 eV at −4. The results include those changes, while the structures and the relaxation that follows a capture are the first cell's. Any other charge takes the change of the nearest one that was repeated. Counting from the valence-band top, the first cell alone gave (0/−1) at 2.05 eV; (−1/−2) at 2.12 eV; (−2/−4) at 2.56 eV.", "The level (−2/−4) takes more than one electron at once (negative U), and there the charge −3 lies 0.23 eV higher. No positive state was found to be stable in the gap (though the crossing (+1/0) lies only 0.08 eV inside the valence band).", "At a charge of −2, with two unpaired electrons and 68% of the atoms' spin on one Pd, it has 6 O at 2.17 to 2.20 Å, where Ti had 6 O at 1.89 to 2.09 Å. At a charge of −1, with one unpaired electron and 62% of the atoms' spin on one Pd, it has 6 O at 2.03 to 2.20 Å, where Ti had 6 O at 1.89 to 2.09 Å. At a charge of 0, it has 6 O at 2.00 Å, where Ti had 6 O at 1.89 to 2.09 Å. At a charge of −4, it has 2 O at 2.02 Å, where Ti had 6 O at 1.89 to 2.09 Å (of which 4 O are now 2.47 to 3.24 Å away), and lies 1.2 Å off the site, and 2 O atoms have moved 0.6 to 0.7 Å off their sites.", "These energies put the crystal 31 meV per atom above its competing phases of other formulas, so it is taken as level with them, which narrows the chemical potentials' range or fixes them.", "At a charge of −1 the defect can capture a hole from the valence-band top, which frees 2.02 eV. The atoms then move, by 4.8 amu^½ Å in mass-weighted distance, and give 1.05 eV to phonons, so the emission peaks at 0.97 eV. Of that relaxation, 0.27 eV is the correction for the cell's size, mostly for the ions' polarisation beyond it. The motion and its forces are only those within the cell. By the forces that set off that motion, the phonons' mean energy is 61 meV. That makes the band 0.60 eV wide at half its height in the cold, and 0.66 eV at 300 K. The two states' parabolas cross 0.22 eV up, which is the classical barrier to capture without light. Any error in HSE06's gap passes into these energies. Stiff modes rule the phonons' mean energy, and far softer ones the atoms' motion, so that Huang–Rhys factor can't be trusted. This isn't the light of a transition within Pd's own d or f shells, which wasn't calculated. In our tests of an earlier version of this method in GaN, emission peaks were 0.15 to 0.9 eV too low, or 4 to 26% of its gap.", "Where Pd has a partly filled d or f shell, its levels are less sure, since r²SCAN misplaces such a shell.", "O₂ is taken as no richer than at 1000 K and 1 bar, and all else is at 0 K. With the Fermi level less than 1.31 eV below the conduction-band bottom its energy is below zero, so it would form until it had pushed the Fermi level back.", "At a charge of +2 and +1, where it isn't stable, the last carriers may be the band's own, which only so small a cell holds near the defect. The charge −1 is stable by only 0.05 eV, which is within this method's error, so it may not be stable at all. In such a compound of Pb and Ti, HSE06's gap may be too wide as well as too narrow, and the levels' depths err with it. The edges' error also passes into the formation energies of charged states, and of those with a shallow or localised carrier.", "The chemical potentials rest on energies at 0 K in r²SCAN, by our DFT code, of the elements, the host and any competing phases, each relaxed within its symmetry and searched for lower magnetic states in small cells. Those phases were picked from lists of known and predicted crystals by earlier calculations and learned potentials' estimates, so one may have been missed. Unmeasured cells that seem to be only the host with a little of the guest weren't counted.", "The potentials depend on a compound of which our lists have no measured structure. If it isn't really so stable, the defect would usually cost less."], "on HSE06": ["Our DFT code then relaxed the perfect cell and nine of the defect's structures in HSE06, on the same lattice. The perfect cell's atoms moved by up to 0.04 Å, which gained 0.07 eV, and the defect's structures were given the same moves beforehand. The valence-band top and the gap of 3.92 eV are HSE06's by our DFT code for the crystal's own cell, whose atoms were relaxed likewise, but on a k-mesh and with its symmetry kept. That widened the gap by 0.04 eV.", "A charge of +2 isn't counted, since its last carriers may belong to the host, and stay near the defect only in so small a cell. But it may be a real state of the defect.", "At each structure's end our DFT code searched for a lower electronic state, with the net spin free. The atoms were held in that search, so it can miss a state that is lower only once they have moved. For the states that count it found none more than 0.03 eV lower.", "At a charge of +2 the defect was also relaxed from the structure and spin that it has in DD-RSH-CAM, which gave no clearly lower state that it holds tightly.", "With r²SCAN, VASP also relaxed the states that are stable or nearly so in a larger supercell, of 130 atoms whose images lie 12.8 Å apart, and corrected them likewise. That changed their energies by +0.06 eV at +2, −0.01 eV at +1, −0.03 eV at 0, −0.05 eV at −1, −0.05 eV at −2, −0.11 eV at −3 and −0.16 eV at −4. HSE06 wasn't run in that cell, and its energies at those charges are given the same changes. Any other charge takes the change of the nearest one that was repeated.", "As the Fermi level rises through the gap, the defect's charge seems to go from +2 to 0, then −1, then −2, then −4. (+2/0) isn't settled, and came out 0.22 eV above the valence-band top and 3.70 eV below the conduction-band bottom. It takes more than one electron at once (negative U), and there the charge +1 lies 0.22 eV higher. (0/−1) lies 1.76 eV above the valence-band top and 2.15 eV below the conduction-band bottom. (−1/−2) lies 1.88 eV above the valence-band top and 2.04 eV below the conduction-band bottom. (−2/−4) lies 2.44 eV above the valence-band top and 1.48 eV below the conduction-band bottom. It takes more than one electron at once, but there the charge −3 lies 0.05 eV higher, so near that a negative U isn't shown.", "Counting from the valence-band top, the study from r²SCAN's energies, in HSE06's gap of 3.88 eV on r²SCAN's structure, has (0/−1) at 2.02 eV; (−1/−2) at 2.12 eV; (−2/−4) at 2.50 eV.", "At a charge of −2, with two unpaired electrons and 69% of the atoms' spin on one Pd, it has 6 O at 2.16 to 2.19 Å, where Ti had 6 O at 1.87 to 2.11 Å. At a charge of −1, with one unpaired electron and 63% of the atoms' spin on one Pd, it has 6 O at 2.01 to 2.19 Å, where Ti had 6 O at 1.87 to 2.11 Å. At a charge of 0, it has 6 O at 1.99 Å, where Ti had 6 O at 1.87 to 2.11 Å. At a charge of −4, it has 2 O at 2.01 Å, where Ti had 6 O at 1.87 to 2.11 Å (of which 4 O are now 2.51 to 3.28 Å away), and lies 1.2 Å off the site. At a charge of +2, it has 6 O at 1.96 to 2.02 Å, where Ti had 6 O at 1.87 to 2.11 Å.", "The defect's own relaxation in HSE06 gained 0.72 eV at +2, 0.23 eV at +1, 0.13 eV at 0, 0.12 eV at −1, 0.12 eV at −2, 0.15 eV at −3 and 0.08 eV at −4.", "At a charge of −1 the defect can capture an electron from the conduction-band bottom, which frees 2.04 eV. The atoms then move, by 5.5 amu^½ Å in mass-weighted distance, and give 1.31 eV to phonons, so the emission peaks at 0.73 eV. Of that relaxation, 0.34 eV is the correction for the cell's size, mostly for the ions' polarisation beyond it. The motion and its forces are only those within the cell. By the forces that set off that motion, the phonons' mean energy is 75 meV. That makes the band 0.74 eV wide at half its height in the cold, and 0.78 eV at 300 K. The two states' parabolas cross 0.10 eV up, which is the classical barrier to capture without light. Any error in HSE06's gap passes into these energies. Stiff modes rule the phonons' mean energy, and far softer ones the atoms' motion, so that Huang–Rhys factor can't be trusted. This isn't the light of a transition within Pd's own d or f shells, which wasn't calculated. By these energies so much of what the capture frees goes to phonons that it would hardly give light, so its peak and width are only for information. This hybrid's light, as it's calculated here, wasn't checked against measurement.", "Where Pd has a partly filled d or f shell, its levels are less sure, since its starting structures and spins come from semilocal functionals, and a hybrid too can misplace such a shell. That near the valence-band top, and at so high a charge, (+2/0) may not lie in the gap at all, given the error of the correction for the cell's size.", "The charge −1 is stable by only 0.06 eV, which is within this method's error, so it may not be stable at all. In such a compound of Pb and Ti, HSE06's gap may be too wide as well as too narrow, and the levels' depths err with it."], "on DD-RSH-CAM": ["Our DFT code then relaxed the perfect cell and nine of the defect's structures in DD-RSH-CAM, on the same lattice. The perfect cell's atoms moved by up to 0.06 Å, which gained 0.17 eV, and the defect's structures were given the same moves beforehand. The valence-band top and the gap of 4.42 eV are DD-RSH-CAM's by our DFT code for the crystal's own cell, whose atoms were relaxed likewise, but on a k-mesh and with its symmetry kept. That widened the gap by 0.05 eV. DD-RSH-CAM's share of exact exchange falls from 100% at short range to 16% at long range, which is the inverse of the crystal's electronic permittivity, and is half way between at 0.3 Å. Where a band edge is made of d levels whose shell isn't full, DD-RSH-CAM's gap can be far too wide: by 1 to 3 eV in the monoxides from MnO to NiO (Liu et al., 2020, J. Phys.: Condens. Matter 32, 015502). In our tests it is 0.7 eV too wide in TiO₂, whose shell is empty, and in LiCoO₂, whose cobalt has no moment, it is 6.5 eV where HSE06 gives 4.2.", "A charge of +2 isn't counted, since its last carriers may belong to the host, and stay near the defect only in so small a cell. But it may be a real state of the defect.", "At each structure's end our DFT code searched for a lower electronic state, with the net spin free. The atoms were held in that search, so it can miss a state that is lower only once they have moved. For the states that count it found none more than 0.03 eV lower.", "At a charge of +2 the defect was also relaxed from the structure and spin that it has in HSE06, which gave the state that counts, whose gain on relaxing is from there.", "With r²SCAN, VASP also relaxed the states that are stable or nearly so in a larger supercell, of 130 atoms whose images lie 12.8 Å apart, and corrected them likewise. That changed their energies by +0.06 eV at +2, −0.01 eV at +1, −0.03 eV at 0, −0.05 eV at −1, −0.05 eV at −2, −0.11 eV at −3 and −0.16 eV at −4. DD-RSH-CAM wasn't run in that cell, and its energies at those charges are given the same changes. Any other charge takes the change of the nearest one that was repeated.", "As the Fermi level rises through the gap, the defect's charge seems to go from +2 to 0, then −2, then −3, then −4. (+2/0) isn't settled, and came out 0.46 eV above the valence-band top and 3.96 eV below the conduction-band bottom. It takes more than one electron at once (negative U), and there the charge +1 lies 0.16 eV higher. (0/−2) lies 1.67 eV above the valence-band top and 2.75 eV below the conduction-band bottom. It takes more than one electron at once, but there the charge −1 lies 0.00 eV higher, so near that a negative U isn't shown. (−2/−3) lies 2.84 eV above the valence-band top and 1.57 eV below the conduction-band bottom. (−3/−4) lies 2.90 eV above the valence-band top and 1.52 eV below the conduction-band bottom.", "Counting from the valence-band top, the study from r²SCAN's energies, in HSE06's gap of 3.9 eV, has (0/−1) at 2.02 eV; (−1/−2) at 2.12 eV; (−2/−4) at 2.50 eV. That puts (0/−1) 1.86 eV, (−1/−2) 1.76 eV and (−2/−4) 1.37 eV below HSE06's conduction-band bottom.", "At a charge of −2, with two unpaired electrons and 71% of the atoms' spin on one Pd, it has 6 O at 2.15 to 2.20 Å, where Ti had 6 O at 1.86 to 2.11 Å. At a charge of −3, with one unpaired electron and 73% of the atoms' spin on one Pd, it has 3 O at 2.02 to 2.45 Å, where Ti had 6 O at 1.86 to 2.11 Å (of which 3 O are now 2.48 to 3.16 Å away), and lies 1.0 Å off the site. At a charge of 0, it has 6 O at 1.99 Å, where Ti had 6 O at 1.86 to 2.11 Å. At a charge of −4, it has 2 O at 2.00 Å, where Ti had 6 O at 1.86 to 2.11 Å (of which 4 O are now 2.54 to 3.31 Å away), and lies 1.2 Å off the site. At a charge of +2, it has 6 O at 1.95 to 2.02 Å, where Ti had 6 O at 1.86 to 2.11 Å.", "The defect's own relaxation in DD-RSH-CAM gained 0.05 eV at +2, 0.53 eV at +1, 0.23 eV at 0, 0.28 eV at −1, 0.34 eV at −2, 0.35 eV at −3 and 0.25 eV at −4.", "The following capture's numbers are only for information, and aren't settled, since one of its two states isn't counted as stable. At a charge of 0 the defect can capture an electron from the conduction-band bottom, which frees 2.75 eV. The atoms then move, by 4.9 amu^½ Å in mass-weighted distance, and give 1.32 eV to phonons, so the emission peaks at 1.43 eV. Of that relaxation, 0.33 eV is the correction for the cell's size, mostly for the ions' polarisation beyond it. The motion and its forces are only those within the cell. By the forces that set off that motion, the phonons' mean energy is 80 meV, and so the Huang–Rhys factor is 16. That makes the band 0.77 eV wide at half its height in the cold, and 0.80 eV at 300 K. The two states' parabolas cross 0.38 eV up, which is the classical barrier to capture without light. Any error in DD-RSH-CAM's gap passes into these energies. This capture is at the level (0/−1), 1.67 eV above the valence-band top and 2.75 eV below the conduction-band bottom. That isn't among the levels above, since the state at a charge of −1 misses being stable by 0.00 eV where it comes nearest. In that state, with one unpaired electron and 67% of the atoms' spin on one Pd, it has 6 O at 2.01 to 2.19 Å, where Ti had 6 O at 1.86 to 2.11 Å.", "Where Pd has a partly filled d or f shell, its levels are less sure, since its starting structures and spins come from semilocal functionals, and a hybrid too can misplace such a shell.", "The charge −3 is stable by only 0.03 eV, which is within this method's error, so it may not be stable at all."]}, "run_times": ["HSE06 single point, with a search for lower states, in our DFT code, 2 runs (60 atoms): 232 to 666 s each on 8 vCPUs (AMD EPYC, Intel Xeon).", "HSE06 relaxation, with a search for lower states, in our DFT code, 12 runs (60 atoms): 218 to 3,116 s each on 8 vCPUs (AMD EPYC, Intel Xeon).", "HSE06 band edges of the host in our DFT code (10 atoms): 26 s on 16 vCPUs (AMD EPYC).", "HSE06 relaxation of the host's own cell in our DFT code (10 atoms): 149 s on 8 vCPUs (Intel Xeon).", "HSE06 band edges of the host in our DFT code (10 atoms): 80 s on 8 vCPUs (Intel Xeon).", "DD-RSH-CAM single point, with a search for lower states, in our DFT code, 2 runs (60 atoms): 562 to 746 s each on 8 vCPUs (AMD EPYC).", "DD-RSH-CAM relaxation, with a search for lower states, in our DFT code, 13 runs (60 atoms): 348 to 21,967 s each on 8 vCPUs (AMD EPYC, Intel Xeon).", "DD-RSH-CAM band edges of the host in our DFT code (10 atoms): 46 s on 16 vCPUs (AMD EPYC).", "DD-RSH-CAM relaxation of the host's own cell in our DFT code (10 atoms): 126 s on 8 vCPUs (AMD EPYC).", "DD-RSH-CAM band edges of the host in our DFT code (10 atoms): 94 s on 8 vCPUs (AMD EPYC).", "HSE06 single point of a reference in our DFT code, 2 runs (1 to 2 atoms): 21 to 37 s each on 8 vCPUs (AMD EPYC).", "r²SCAN single point, with a search for lower states, in our DFT code, 5 runs (60 atoms): 42 to 169 s each on 8 vCPUs (AMD EPYC, Intel Xeon).", "r²SCAN single point of a reference in our DFT code, 2 runs (1 to 2 atoms): 3 to 6 s each on 8 vCPUs (AMD EPYC).", "G₀W₀ of the host in our DFT code (10 atoms): 34 s on 16 vCPUs (Intel Xeon).", "G₀W₀ of a doped supercell in our DFT code (60 atoms): 60 s on 16 vCPUs (Intel Xeon)."]}